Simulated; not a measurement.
{"material": "amorphous Al₆₄Zn₃₆ oxide", "family": "silicate glasses and oxynitrides", "design": {"base": "Al", "second": "Zn", "second_percent": 36, "third": null, "third_percent": 0, "fourth": null, "fourth_percent": 0, "nitrogen": 0}, "nominal_atomic_percent": {"Al": 27.59, "O": 56.9, "Zn": 15.52}, "method": "One cell of this glass, which learned potentials quenched from the melt and DFT then relaxed. One cell's values scatter about the glass's. Springs kept the hot anions from pairing. So fast a quench leaves more disorder than a real glass has, and the composition may really crystallise or unmix. VASP then calculated the cells in r²SCAN+rVV10 at one k-point, without spin. A cell counts as relaxed if no force is over 0.15 eV/Å. A learned potential proposes how the ions follow a strain or a field, and directions in which it slides are pinned. That can leave one cell's modulus a fifth too high. The moduli are Voigt's averages, an upper bound. Neighbours are counted within 1.32 times the cation's usual distance to its three nearest anions, and their means are over the cations. The mean bond length averages each kind of bond's median. The formation energy is from the elements' crystals and molecules, whose runs had their own cutoff and k-meshes, with no correction. The electrons' responses are plain r²SCAN's. The spectrum is of independent electrons on a finer mesh, with the empty bands raised by HSE06's shift. Tauc's line is fitted where α is 30,000 to 200,000 per cm, and no gap is given where it ends well below the cells' lowest transitions. The index is at 633 nm, from ε∞ in a finite field, with that spectrum's dispersion.", "check_against_measurements": {"summary": "Against measurements on dense films and bulk glasses of oxides and oxynitrides, this method's mean error, and its root-mean-square error in a change, were: density 1% low and 5% (45 cases); Young's modulus 18% low and 21% (29 cases); index 1% high and 3% (34 cases); dielectric constant κ 3% low and 37% (76 cases); Tauc gap 13% low and 23% (31 cases, and 1 with no value). Over amorphous materials of all sorts, they were 1% high and 2% for 50 bond lengths, and 1% high and 13% for 53 coordination numbers. No formation energy or thermal conductivity was compared.", "properties": {"density": {"bar": "met", "least_change_taken_as_resolved": "12%"}, "Young's modulus": {"bar": "missed, with an error in a change of 21% (23% among films), against a bar of 11% and 64% for predicting no change", "least_change_taken_as_resolved": "26%"}, "refractive index": {"bar": "missed, with an error in a change of 4.1% among films, against a bar of 3.5% and 19% for predicting no change", "least_change_taken_as_resolved": "7%"}, "dielectric constant κ": {"bar": "missed, with an error in a change of 37% (45% among films), against a bar of 15% and 90% for predicting no change", "least_change_taken_as_resolved": "45%"}, "Tauc gap": {"bar": "missed, with an error in a change of 23%, against a bar of 9% and 39% for predicting no change", "least_change_taken_as_resolved": "26%"}, "mean bond length": {"bar": "missed, with an error in a change of 2.7% among films, against a bar of 2% and 22% for predicting no change", "least_change_taken_as_resolved": "4%"}, "mean coordination number": {"bar": "missed, with an error in a change of 13% (15% among films), against a bar of 10% and 69% for predicting no change", "least_change_taken_as_resolved": "17%"}}}, "atoms_in_the_cell": {"Al": 28, "O": 57, "Zn": 15}, "density_g_per_cm3": 3.831, "youngs_modulus_gpa": 123.296, "mean_coordination": 4.116, "mean_bond_length_angstrom": 1.838, "formation_energy_ev_per_atom": -2.736, "bulk_modulus_gpa": 108.182, "shear_modulus_gpa": 47.058, "failures": [], "structure_from_the_learned_potential": {"cubic_cell_side_angstrom": 10.489, "positions_angstrom": {"Al": [[7.562, 3.388, 10.022], [9.346, 5.641, 4.451], [9.297, 2.828, 4.863], [1.368, 4.211, 3.121], [2.511, 8.335, 9.936], [7.188, 8.871, 7.604], [5.637, 0.641, 2.575], [8.192, 10.229, 4.837], [2.996, 0.999, 8.958], [3.635, 4.832, 6.206], [4.947, 0.682, 6.614], [0.65, 4.322, 7.393], [2.812, 6.143, 1.212], [7.609, 4.361, 2.529], [5.848, 7.03, 2.338], [0.431, 0.606, 3.671], [5.259, 5.31, 0.407], [7.879, 1.337, 7.398], [0.424, 9.337, 0.914], [2.662, 9.601, 2.535], [8.855, 7.1, 1.691], [4.933, 6.702, 8.203], [7.811, 6.47, 9.298], [0.251, 8.311, 3.775], [4.074, 2.8, 4.001], [9.22, 0.779, 9.746], [1.247, 3.025, 10.402], [2.257, 9.606, 5.627]], "O": [[4.628, 4.29, 4.838], [7.295, 7.913, 1.874], [6.239, 5.297, 1.956], [6.124, 0.325, 0.955], [2.193, 3.863, 6.612], [7.922, 8.794, 5.837], [4.837, 1.752, 5.225], [0.898, 9.12, 9.69], [8.157, 3.4, 1.186], [7.764, 3.51, 4.075], [4.667, 5.017, 7.619], [10.459, 1.803, 10.409], [1.79, 6.631, 10.39], [1.112, 8.755, 6.649], [10.433, 4.295, 4.224], [8.682, 5.769, 2.823], [2.346, 8.567, 1.23], [7.891, 1.863, 9.243], [2.771, 2.15, 10.26], [3.636, 4.66, 0.668], [3.435, 7.494, 8.627], [6.027, 6.337, 9.61], [0.392, 6.08, 7.55], [4.467, 6.935, 1.264], [6.885, 2.91, 7.085], [8.054, 5.699, 5.658], [9.046, 6.599, 0.058], [6.726, 10.431, 3.828], [1.593, 0.62, 4.976], [9.893, 1.93, 3.438], [6.816, 9.089, 9.357], [0.763, 4.07, 9.115], [10.248, 7.063, 4.815], [3.968, 9.797, 6.002], [8.112, 4.728, 8.989], [6.546, 0.115, 7.115], [2.391, 2.97, 3.781], [8.545, 1.307, 5.655], [9.148, 0.136, 8.087], [1.756, 0.948, 7.739], [2.211, 5.798, 2.858], [9.805, 9.783, 4.119], [3.093, 6.442, 5.889], [4.401, 1.582, 8.038], [4.998, 2.318, 2.563], [5.803, 3.646, 10.178], [5.338, 7.389, 3.999], [9.281, 10.08, 0.567], [4.212, 10.144, 2.98], [1.169, 0.04, 2.187], [0.888, 3.769, 1.482], [3.449, 9.94, 9.641], [10.288, 8.044, 2.088], [8.378, 7.518, 8.027], [5.855, 7.694, 7.107], [2.054, 8.669, 4.017], [9.814, 3.444, 6.558]], "Zn": [[3.32, 6.787, 4.079], [8.168, 4.446, 7.113], [5.291, 3.304, 8.283], [9.716, 7.511, 6.662], [0.47, 9.999, 8.005], [0.21, 5.916, 9.663], [6.748, 7.103, 5.512], [5.186, 9.294, 4.521], [4.226, 2.81, 0.851], [7.487, 9.454, 0.686], [9.815, 2.517, 1.634], [1.925, 2.063, 6.149], [2.036, 7.134, 7.329], [6.281, 3.231, 5.284], [5.272, 9.973, 9.895]]}}, "structure_relaxed_by_dft": {"cubic_cell_side_angstrom": 10.471, "positions_angstrom": {"Al": [[7.52, 3.39, 10.005], [9.349, 5.604, 4.448], [9.303, 2.793, 4.84], [1.367, 4.229, 3.076], [2.484, 8.335, 9.946], [7.171, 8.858, 7.569], [5.625, 0.652, 2.563], [8.205, 10.201, 4.8], [2.976, 1.02, 8.997], [3.634, 4.839, 6.198], [4.926, 0.679, 6.629], [0.651, 4.303, 7.35], [2.809, 6.306, 1.215], [7.599, 4.319, 2.529], [5.885, 6.996, 2.365], [0.486, 0.586, 3.639], [5.239, 5.338, 0.423], [7.864, 1.332, 7.36], [0.257, 9.392, 0.92], [2.704, 9.496, 2.5], [8.863, 7.047, 1.691], [4.922, 6.718, 8.191], [7.795, 6.457, 9.267], [0.277, 8.273, 3.749], [4.05, 2.809, 3.995], [9.161, 0.803, 9.722], [1.224, 3.039, 10.377], [2.267, 9.56, 5.617]], "O": [[4.611, 4.312, 4.812], [7.327, 7.884, 1.914], [6.243, 5.264, 1.974], [6.087, 0.34, 0.938], [2.203, 3.856, 6.584], [7.928, 8.767, 5.805], [4.745, 1.79, 5.278], [0.879, 9.155, 9.765], [8.13, 3.369, 1.176], [7.764, 3.469, 4.066], [4.655, 5.022, 7.615], [10.451, 1.768, 10.387], [1.772, 6.622, 10.297], [1.117, 8.741, 6.665], [10.434, 4.264, 4.208], [8.694, 5.717, 2.813], [2.532, 8.312, 1.298], [7.856, 1.881, 9.199], [2.763, 2.197, 10.268], [3.598, 4.736, 0.69], [3.446, 7.549, 8.622], [6.026, 6.334, 9.582], [0.375, 6.057, 7.501], [4.564, 6.925, 1.25], [6.858, 2.896, 7.056], [8.048, 5.667, 5.64], [9.021, 6.581, 0.05], [6.726, 10.425, 3.811], [1.615, 0.6, 4.967], [9.902, 1.891, 3.416], [6.763, 9.107, 9.309], [0.736, 4.043, 9.067], [10.232, 7.04, 4.787], [3.97, 9.77, 6.007], [8.09, 4.717, 8.973], [6.541, 0.11, 7.06], [2.379, 2.963, 3.71], [8.556, 1.283, 5.636], [9.129, 0.134, 8.076], [1.768, 0.971, 7.749], [2.191, 5.826, 2.847], [9.822, 9.754, 4.086], [3.095, 6.453, 5.895], [4.431, 1.528, 8.105], [5.01, 2.334, 2.584], [5.769, 3.664, 10.177], [5.344, 7.372, 4.01], [9.147, 10.124, 0.595], [4.204, 10.14, 2.989], [1.201, 10.417, 2.144], [0.833, 3.792, 1.457], [3.382, 9.956, 9.734], [10.278, 8.031, 2.056], [8.366, 7.526, 8.019], [5.85, 7.678, 7.073], [2.061, 8.64, 4.013], [9.806, 3.412, 6.528]], "Zn": [[3.345, 6.741, 4.076], [8.162, 4.412, 7.102], [5.265, 3.301, 8.285], [9.688, 7.508, 6.631], [0.48, 10.001, 8.01], [0.193, 5.886, 9.628], [6.745, 7.063, 5.493], [5.202, 9.285, 4.531], [4.186, 2.888, 0.901], [7.384, 9.384, 0.681], [9.783, 2.491, 1.624], [1.963, 2.044, 6.133], [2.027, 7.106, 7.354], [6.263, 3.244, 5.262], [5.229, 10.014, 9.84]]}}, "run_times": ["melt and quench on the learned potential PET-MAD-S 1.6 (with VASP's single points, to correct its pressure), 4 runs (102 atoms): 1,762 to 5,960 s each on 16 vCPUs (AMD EPYC, Intel Xeon).", "r²SCAN+rVV10 relaxation in VASP, 6 runs (100 to 102 atoms): 433 to 1,512 s each on 16 vCPUs (AMD EPYC, Intel Xeon).", "r²SCAN response to a field in VASP, 4 runs (100 to 102 atoms): 784 to 1,799 s each on 16 vCPUs (AMD EPYC, Intel Xeon).", "r²SCAN+rVV10 force constants in VASP, 4 runs (100 to 102 atoms): 1,095 to 1,668 s each on 16 vCPUs (AMD EPYC, Intel Xeon).", "r²SCAN+rVV10 elastic constants in VASP, 6 runs (100 to 102 atoms): 1,313 to 2,678 s each on 16 vCPUs (AMD EPYC, Intel Xeon).", "HSE06 levels in VASP, 4 runs (100 to 102 atoms): 151 to 302 s each on 16 vCPUs (AMD EPYC, Intel Xeon).", "r²SCAN optical spectrum in VASP, 4 runs (100 to 102 atoms): 692 to 1,859 s each on 16 vCPUs (AMD EPYC, Intel Xeon).", "melt and quench on the learned potential PET-MAD-S 1.6 (with VASP's single points, to correct its pressure), 2 runs (100 atoms): 5,817 to 6,513 s each on 4 vCPUs (AMD EPYC)."]}